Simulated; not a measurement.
{"formula": "GeSb2Te4", "space_group": "R3m", "property": "point defect", "of": {"defect": "Ge on Sb's site", "site": ["Sb", "3a", 0, 0, 0.5739]}, "method": {"name": "DD-RSH-CAM supercell at one k-point, with the atoms held where r²SCAN+rVV10 left them after a search in PBEsol, and corrected for its size", "program": "VASP 6.6.1, with our DFT code for the band gap and the permittivities, and pydefect 0.10.1 for the correction", "known_error": "This sort of defect wasn't checked systematically, but donors' levels deeper than 0.1 eV were 0.4 eV from measured ones on average, and anion vacancies' 0.2 eV."}, "notes": ["Those differ slightly, which adds to the error of any difference between the runs, and can by itself fail a check.", "Only the nearest neighbours are listed, so longer bonds may be left out.", "A shallow level's depth isn't the hybrid's own, since the model takes its mass and permittivity from the study in r²SCAN.", "The remaining notes are on the crystal's structure and ground state.", "Without spin–orbit coupling, a narrow gap in r²SCAN+rVV10 of a compound of Sb, Te, Hg or Tl can be too wide as well as too narrow.", "With spin–orbit coupling a gap in r²SCAN+rVV10 is usually too narrow, so it needn't be nearer the real one than the gap without."], "caution": "Some of these results are doubtful; see the notes after them.", "structure": {"cell": {"a": 4.243, "c": 41.948}, "sites": [["Ge", "3a", 0, 0, 0], ["Sb", "3a", 0, 0, 0.1452], ["Sb", "3a", 0, 0, 0.5739], ["Te", "3a", 0, 0, 0.2821], ["Te", "3a", 0, 0, 0.4379], ["Te", "3a", 0, 0, 0.7], ["Te", "3a", 0, 0, 0.8603]], "relaxed_in": "r²SCAN+rVV10", "starting_structure": "a calculated one from the Materials Project"}, "values": {"host_band_gap_eV": 0.34, "stable_charges": [0, -1], "transition_levels": [{"charges": "0/-1", "above_valence_band_eV": 0.0, "below_conduction_band_eV": 0.34, "kind": "shallow acceptor"}]}, "ground_state": {"method": "r²SCAN+rVV10", "program": "our DFT code", "energy_above_hull_meV_per_atom": 15, "magnetic_order": "none"}, "notes_on_the_results": {"notes": ["Charges from +1 to −1 were calculated, in a supercell of 49 atoms whose images lie 11.2 Å apart. There, at one mean-value k-point, away from Γ, VASP relaxed nine defect structures with PBEsol, and then, with r²SCAN+rVV10, the best at each charge that the defect held. A relaxation stops, often at its first step in the second functional, once it is predicted to gain under 4 meV more in the first or 8 meV in the second, and that gain is counted. One that runs out of steps may have up to 50 meV left. The size correction (after Kumagai and Oba) uses a static permittivity of 34 to 156 by axis, from our DFT code's perturbation theory with r²SCAN. That functional gives this crystal a direct gap of only 0.25 eV, so the permittivity is a rough one, from a coarse k-mesh that avoids the points of high symmetry. Of two sites it is on the one that is lowest at a charge of −1, by 0.04 eV in PBEsol. Its other charges were started only there, and on another site its levels may differ.", "VASP then ran DD-RSH-CAM on two of the defect's structures and on the perfect cell, with the atoms held. Those are the states that were stable in r²SCAN or might become so, and the hybrid hasn't tested any other charge. The valence-band top is the perfect cell's highest level, moved by r²SCAN's step from its k-point to the true top, and the gap of 0.3 eV is DD-RSH-CAM's by our DFT code. Spin–orbit coupling is left out, and may narrow that gap by up to a few tenths of an eV. DD-RSH-CAM's share of exact exchange falls from 100% at short range to 2% at long range, which is the inverse of the crystal's electronic permittivity, and is half way between at 0.4 Å.", "As the Fermi level rises through the gap, the defect's charge goes from 0 to −1. (0/−1) is shallow: no deeper state of its hole was found, and a hydrogen-like model with a calculated band mass of 0.24 free-electron masses binds it by under 0.01 eV. No positive state was found to be stable in the gap.", "Counting from the valence-band top, the study from r²SCAN+rVV10's energies, in HSE06's gap of 0.4 eV, has (0/−1) shallow, under 0.01 eV from the valence-band top by a hydrogen-like model.", "At a charge of −1, it has 6 Te at 2.92 to 3.11 Å, where Sb had 6 Te at 3.00 to 3.14 Å.", "In DD-RSH-CAM some of the charge is in a band at a charge of 0, so that state is left out.", "These further numbers aren't settled. A state at a charge of 0 isn't counted, since some of the charge is in a band. If it is counted, then by DD-RSH-CAM's own states, at 0 and −1, (0/−1) lies 0.26 eV inside the valence band. The energy of so spread a hole depends on the cell. At its one k-point, the perfect crystal's highest filled level lies 0.30 eV below the valence-band top, and the hole gains up to 0.04 eV by exchange with itself.", "The remaining notes are on the crystal's structure and ground state.", "Another structure of this formula, one from Alexandria in space group R-3m, lies 7 meV per atom below the crystal."]}, "run_times": {"this_property": ["Our DFT code, r²SCAN DFPT permittivity and Born charges with their ground state (7 atoms, 196 k-points, 1,323-point k-mesh for the density and further k-points of its own for the field's response): 4.5 min on 16 vCPUs (AMD EPYC).", "Our DFT code, RPA@r²SCAN dielectric matrix at one q-point with its ground state (7 atoms, 4 k-points, 909 empty bands, 150 eV screening cutoff): 15 s on 16 vCPUs (AMD EPYC).", "Our DFT code, DD-RSH-CAM single point (7 atoms, 100 k-points): 64 s on 16 vCPUs (AMD EPYC).", "Our DFT code, DD-RSH-CAM's screened stand-in single point with band energies, 6 runs (7 atoms, 100 k-points): from 1.8 min (bands at 3 k-points) to 7.4 min (bands at 19 k-points) on 16 vCPUs (AMD EPYC), summing to 21 min.", "Our DFT code, r²SCAN single point, 2 runs (7 atoms): 5 s (49 k-points) and 8 s (196 k-points) on 4 vCPUs (AMD EPYC 9R45).", "Our DFT code, r²SCAN single point with band energies, 4 runs (7 atoms): from 6 s (121 k-points, bands at 3 k-points) to 14 s (121 k-points, bands at 88 k-points) on 4 vCPUs, summing to 39 s.", "Our DFT code, HSE06 single point with band energies, 2 runs (7 atoms, 100 k-points, bands at 3 k-points): 74 to 80 s each on 16 vCPUs (AMD EPYC).", "Our DFT code, r²SCAN DFPT permittivity and Born charges with their ground state (7 atoms, 49 k-points): 4.8 min on 4 vCPUs (Intel Xeon 6975P-C).", "Our DFT code, r²SCAN DFPT Γ-point phonons with their ground state (7 atoms, 49 k-points): 14 min on 4 vCPUs (AMD EPYC 9R45).", "pydefect, finite-size charge corrections, 9 runs: 2 to 4 s each on 4 vCPUs, summing to 22 s.", "Its runs, timed or not, include those on the perfect crystal, and the semilocal search for the defect's structures."]}}